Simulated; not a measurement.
{"formula": "Mn2GaCr3S8", "space_group": "R-3m", "property": "electronic permittivity and Born charges", "method": {"name": "HSE06 perturbation theory, with the ions held, on the structure from r²SCAN, in its magnetic order", "program": "dft", "known_error": "In our tests of HSE06 on 15 magnetic insulators, beside four in which it gave no value or didn't finish, the electronic permittivity was typically 6% from the measured one, and no crystal's mean error was much over 10%, except in two compounds of Eu, whose values were 20 and 51% too high."}, "notes": ["The indices and the reflectance, at normal incidence, hold well below the gap and above the vibrations, and the polarisability is by Clausius and Mossotti's relation. A single permittivity is a mean over directions, and the single index and the reflectance follow from the mean electronic permittivity. The principal indices are listed lowest first, and the birefringence is their spread.", "Tensors have x along a and y in the plane of a and b, and a Born tensor is that of the atom at its site's listed position, with a row for each direction of the field. An element's sites are numbered in the structure's order.", "The structure's stability wasn't tested in HSE06.", "The remaining notes are on the crystal's structure and ground state.", "r²SCAN can choose the wrong magnetic order, or give one to a crystal that really has none."], "caution": "Some of these results are doubtful; see the notes after them.", "structure": {"cell": {"a": 7.166, "c": 17.578}, "sites": [["Mn", "6c", 0, 0, 0.3752], ["Ga", "3a", 0, 0, 0], ["Cr", "9d", 0.5, 0, 0.5], ["S", "6c", 0, 0, 0.2384], ["S", "18h", 0.1532, 0.8468, 0.088]], "relaxed_in": "r²SCAN", "starting_structure": "a calculated one from the Materials Project"}, "values": {"electronic_permittivity": 7.18, "refractive_index": 2.68, "principal_refractive_indices": [2.644, 2.697, 2.697], "birefringence": 0.053, "reflectance_below_the_gap": 0.208, "electronic_polarisability_Å3_per_formula_unit": 41.9, "electronic_permittivity_tensor": [[7.27, 0, 0], [0, 7.27, 0], [0, 0, 6.99]], "born_charges_e": [{"site": "Mn", "mean": 2.13, "tensor": [[2.05, 0, 0], [0, 2.05, 0], [0, 0, 2.3]]}, {"site": "Ga", "mean": 3.47, "tensor": [[2.75, 0, 0], [0, 2.75, 0], [0, 0, 4.92]]}, {"site": "Cr", "mean": 2.21, "tensor": [[1.74, 0, 0], [0, 3.3, -0.39], [0, -0.31, 1.59]]}, {"site": "S1", "mean": -1.76, "tensor": [[-1.69, 0, 0], [0, -1.69, 0], [0, 0, -1.91]]}, {"site": "S2", "mean": -1.81, "tensor": [[-1.87, 0.05, 0.16], [0.05, -1.81, -0.09], [0.2, -0.11, -1.74]]}]}, "ground_state": {"method": "r²SCAN", "program": "dft", "energy_above_hull_meV_per_atom": 22, "magnetic_order": "antiferromagnetic"}, "notes_on_the_results": {"notes": ["Those differ slightly, which adds to the error of any difference between the runs, and can by itself fail a check.", "The field's first k-mesh was too coarse, so HSE06's response is from a finer one.", "Where the gap without exact exchange is narrow or closed, as it is here, HSE06's electronic permittivity can be far off.", "The remaining notes are on the crystal's structure and ground state.", "Without a U, the gap in r²SCAN of a compound with moments on an open d shell can be several times too narrow."]}, "run_times": {"this_property": ["HSE06 single point (28 atoms, 25 k-points, spin-polarised): 64 s on 16 vCPUs (AMD EPYC).", "HSE06 DFPT permittivity and Born charges with their ground state (28 atoms, 25 k-points, spin-polarised): 49 min on 32 vCPUs (AMD EPYC).", "PBEsol+U single point (28 atoms, 25 k-points, spin-polarised): 11 s on 4 vCPUs (AMD EPYC).", "PBEsol+U single point (28 atoms, 108 k-points, spin-polarised): 17 s on 16 vCPUs (AMD EPYC).", "PBEsol+U single point with band energies, 2 runs (28 atoms, 108 k-points, spin-polarised): 18 s (bands at 3 k-points) and 25 s (bands at 26 k-points) on 16 vCPUs (AMD EPYC).", "HSE06 DFPT permittivity and Born charges with their ground state (28 atoms, 64 k-points, further k-points of its own for the field's response, spin-polarised): 30 min on 32 vCPUs (AMD EPYC).", "Together these used 43 vCPU-hours."]}}